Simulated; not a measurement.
{"formula": "Ce3MgAlS7", "space_group": "P6_3", "property": "spontaneous polarisation and its reversal", "method": {"name": "r²SCAN, with a search for a non-polar structure from which the Berry phase could be followed, at 0 K", "program": "The DFT code, with our own scripts for that search", "known_error": "The error of these figures isn't known, since our tests against measurement counted no such run."}, "notes": ["Of four far references that were found, DFT was given only the two that a learned potential, PET-OMat, chose after relaxing each itself. No value here is the potential's.", "References were sought only in the crystal's primitive cell. An antipolar order that needs a larger cell wasn't tried, and could lie far lower, even below the crystal.", "The search can miss a real ferroelectric, as in our tests it did NaNO₂, which reverses by turning its groups.", "The remaining notes are on the crystal's structure and ground state.", "r²SCAN leaves the 4f electron of trivalent Ce at the Fermi level, which can make an insulator a metal. A partly filled 4f shell has several states in r²SCAN, and a calculation can end in one that is up to 0.1 eV per atom above the lowest.", "r²SCAN can choose the wrong magnetic order, or give one to a crystal that really has none."], "caution": "Some of these results are doubtful; see the notes after them.", "structure": {"cell": {"a": 10.133, "c": 6.116}, "sites": [["Ce", "6c", 0.1421, 0.3767, 0], ["Mg", "2a", 0, 0, 0.2965], ["Al", "2b", "1/3", "2/3", 0.42], ["S", "2b", "1/3", "2/3", 0.7839], ["S", "6c", 0.0918, 0.2361, 0.5537], ["S", "6c", 0.1008, 0.5809, 0.2723]], "relaxed_in": "r²SCAN", "starting_structure": "a calculated one from the Materials Project"}, "values": {"spontaneous_polarisation_μC_per_cm2": null, "switching_barrier_upper_bound_meV_per_atom": null, "polar_well_depth_upper_bound_meV_per_atom": null, "ideal_switching_field_upper_bound_MV_per_cm": null}, "ground_state": {"method": "r²SCAN", "program": "dft", "energy_above_hull_meV_per_atom": 0, "magnetic_order": "ferromagnetic", "kind_of_order_is_decided_in_this_method": false}, "notes_on_the_results": {"notes": ["Those differ slightly, which adds to the error of any difference between the runs, and can by itself fail a check.", "This run failed a check, so its figures are only in these notes, as calculated, and aren't given as values. The non-polar structure that was found is so distant that, without a firm path to it, it says little of the polar well.", "No polarisation or barrier is given. The reference is a non-polar structure halfway to the reversed crystal, but a point on the way to it couldn't be calculated. Each atom is taken straight to a nearby place of its kind in the reversed copy, so routes on which a group turns far, and most on which layers slide, aren't tried.", "Relaxed with its symmetry held, the reference has space group P-1, and came out 196 meV per atom above the crystal.", "With its own axes and origin, it has a = 6.477 Å, b = 9.648 Å, c = 9.959 Å, alpha = 61.68°, beta = 88.39° and gamma = 85.75°, with Ce at 2i (0.1992, 0.8086, 0.8069), Ce at 2i (0.2051, 0.7953, 0.3973), Ce at 2i (0.3224, 0.4055, 0.7888), Mg at 1a (0, 0, 0), Mg at 1d (0.5, 0, 0), Al at 2i (0.2529, 0.3473, 0.2001), S at 1b (0, 0, 0.5), S at 1c (0, 0.5, 0), S at 1e (0.5, 0.5, 0), S at 1h (0.5, 0.5, 0.5), S at 2i (0.0284, 0.3996, 0.356), S at 2i (0.2224, 0.1227, 0.7702), S at 2i (0.2427, 0.1378, 0.1346), S at 2i (0.2787, 0.7762, 0.1144) and S at 2i (0.4835, 0.7581, 0.6288).", "Another reference, in space group P6_3/m, lies 290 meV per atom above the crystal. It gives no polarisation, since a point on the way to it couldn't be calculated.", "The lowest reference did relax, but we give no depth for the polar well where a calculation on its route failed or is in doubt.", "The search found only far references, which take a large shear, or a shift of over 1.2 Å for some atom or 0.56 Å as a root mean square. A real crystal may well not switch by so long a route.", "The remaining notes are on the crystal's structure and ground state.", "The magnetic order is undecided, since the runs disagree on how the lowest states rank.", "Beside the open 4f shell of trivalent Ce, the gap in r²SCAN usually opens at the 4f levels, and one of this size was typically a third of HSE06's in our tests."]}, "run_times": {"this_property": ["The learned potential PET-OMat, screening of polarisation-switching paths (24 atoms, 4 paths): 23 s on 4 vCPUs (AMD EPYC).", "r²SCAN relaxation, 2 runs (24 atoms, 45 k-points, spin-polarised): 67 s (2 steps) and 4.1 min (14 steps) on 16 vCPUs (Intel Xeon).", "r²SCAN single point (24 atoms, 80 k-points, spin-polarised): 2.6 min on 16 vCPUs (Intel Xeon).", "r²SCAN relaxation, with its SCF unconverged (24 atoms, 45 k-points, spin-polarised): 3.2 min on 16 vCPUs (Intel Xeon).", "r²SCAN relaxation, 2 runs (24 atoms, spin-polarised): 2.2 min (54 k-points, 2 steps) and 12 min (45 k-points, 15 steps) on 16 vCPUs.", "r²SCAN single point (24 atoms, 112 k-points, spin-polarised): 2.4 min on 16 vCPUs (Intel Xeon).", "r²SCAN single point with band energies, 2 runs (24 atoms, 80 k-points, spin-polarised): 2.4 min (bands at 7 k-points) and 4.7 min (bands at 160 k-points) on 16 vCPUs (Intel Xeon).", "r²SCAN single point with Berry-phase polarisation, with its SCF unconverged, 5 runs (24 atoms, 45 k-points, spin-polarised): 2.5 to 7.7 min each on 16 vCPUs (Intel Xeon), summing to 27 min.", "r²SCAN single point with band energies, 2 runs (24 atoms, 112 k-points, spin-polarised): 70 s (bands at 62 k-points) and 99 s (bands at 8 k-points) on 16 vCPUs.", "r²SCAN single point with Berry-phase polarisation (24 atoms, 45 k-points, spin-polarised): 68 s on 16 vCPUs (AMD EPYC).", "Together these used 17 vCPU-hours."]}}